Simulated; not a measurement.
{"formula": "AlVMoO7", "space_group": "Pnma", "property": "effective masses", "method": {"name": "r²SCAN without spin–orbit coupling or phonons, as the bare bands' conductivity masses, averaged over each edge's carriers at 300 K", "program": "The DFT code and BoltzTraP2 26.3.1"}, "notes": ["A carrier's mass is the harmonic mean over directions.", "The distance to the next band is the least at one k-point, among the states within 0.1 eV of the edge.", "Values are capped at 50 mₑ. A heavier mass is only rough, and the interpolation's noise can make it far too light.", "Coordinates of k are in the reciprocal axes of the conventional cell.", "The remaining notes are on the crystal's structure and ground state.", "In our tests on thirteen oxides of pentavalent V, the gap in r²SCAN was from 13% narrower than the measured one to 30% wider, and more often wider."], "caution": "Some of these results are doubtful; see the notes after them.", "structure": {"cell": {"a": 12.788, "b": 5.372, "c": 8.171}, "sites": [["Al", "4c", 0.1123, 0.25, 0.2346], ["V", "4c", 0.0132, 0.25, 0.5695], ["Mo", "4c", 0.3555, 0.25, 0.454], ["O", "4c", 0.0921, 0.25, 0.7177], ["O", "4c", 0.2468, 0.25, 0.322], ["O", "4c", 0.4731, 0.25, 0.3423], ["O", "8d", 0.07, 0.0209, 0.4026], ["O", "8d", 0.1482, 0.008, 0.0848]], "relaxed_in": "r²SCAN", "starting_structure": "a measured one from the Crystallography Open Database"}, "values": {"electron_mass_mₑ": 5.0, "electron_masses_by_direction_mₑ": {"along b": 1.7, "along a": "over 50", "along c": "over 50"}, "electron_density_of_states_mass_mₑ": 11, "effective_density_of_conduction_states_at_300_K_per_cm3": 9e+20, "conduction_bottom_at": "Γ", "distance_to_the_next_conduction_band_eV": 0.0, "hole_mass_mₑ": 4.4, "hole_masses_by_direction_mₑ": {"along b": 2.3, "along c": 5.9, "along a": 15}, "hole_density_of_states_mass_mₑ": 5.7, "effective_density_of_valence_states_at_300_K_per_cm3": 3.4e+20, "valence_top_at": "near k = (0.33, 0, 0)", "distance_to_the_next_valence_band_eV": 0.0}, "ground_state": {"method": "r²SCAN", "program": "dft", "energy_above_hull_meV_per_atom": 0, "magnetic_order": "none"}, "notes_on_the_results": {"notes": ["The conduction band comes within 0.02 eV of its bottom at a point near k = (0.33, 0, 0) too.", "Electrons, whose edge lies at Γ: 1.66 mₑ along b, 970 along a and 1200 along c, with a harmonic mean of 4.98. Their band comes within 0.02 eV of that edge at a point near k = (0.33, 0, 0), where the gap counts as direct. Their density-of-states mass, with all bands and valleys, is 10.9 mₑ. At the edge's own wavevector, the next band lies 0.01 eV higher. Among the states within 0.1 eV of the edge, that vertical distance falls to zero."], "on_the_method": {"known_error": "We have no test on bands as narrow as its electrons' and holes', whose masses depend strongly on the functional, and whose real carriers often hop as small polarons."}}, "run_times": {"this_property": ["r²SCAN single point with band energies, 5 runs (40 atoms, 24 k-points): from 10 s (bands at 28 k-points) to 72 s (bands at 320 k-points) on 16 vCPUs, summing to 4.1 min.", "r²SCAN single point with band energies (40 atoms, 24 k-points, bands at 1 k-point): 13 s on 4 vCPUs (AMD EPYC).", "BoltzTraP2, band interpolation and Boltzmann transport (40 atoms, 16 bands, 287 irreducible k-points): 5 s on 4 vCPUs (AMD EPYC).", "Together these used 66 vCPU-minutes."]}}